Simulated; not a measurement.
{"material": "amorphous Sc₂Zr₂O₇ on GaN", "family": "amorphous insulators on GaN and silicon carbide", "design": {"channel": "GaN", "host": "Sc", "guest": "Zr", "share": 0.5, "nitrogen": 0}, "what": "one periodic stack of amorphous Sc₂Zr₂O₇ and GaN(0001), with two interfaces", "formula": "Ga120Sc20Zr20H18N120O79", "method": "Quenched from the melt with the learned potential PET-MAD, and partly relaxed in r²SCAN with the channel's inner planes held. The barriers use this stack's line-up, HSE06 edges for the channel, and dielectric-dependent PBE0 edges for the vibrating glass. The channel is two mirrored halves, whose backs are capped with hydrogen and face each other across a gap.", "check_against_measurements": {"summary": "Barriers for holes were compared with 18 photoemission values from three groups, mostly of simple oxides on GaN. A change of insulator within one group's values was 0.63 eV off, against 1.03 eV for predicting no change, but among the metal oxides alone it was hardly better than predicting no change. Barriers for electrons failed the same check (1.6 eV off, no better than no change), and oxynitrides, the interface's own dipole and the other properties are unchecked.", "properties": {"barrier for holes": {"bar": "missed, with an error in a change of 0.63 eV, where 0.5 was allowed and predicting no change gives 1.03", "least_change_taken_as_resolved": "0.65 eV"}}, "failed": {"barrier for electrons": "an error in a change of 1.63 eV, against a bar of 0.50 and 1.60 for predicting no change"}}, "known_limit": "Against 12 measured cases on GaN and SiC, ten of this method's conduction edges were within about 0.8 eV, as often high as low. MgO's was about 3 eV too low, and that of an oxide of Al and Ti 1.5 eV too high. So a change in the barrier for electrons between insulators was no better than predicting none.", "caveats": ["By our own rule, a cell is partly crystallised if its cations' strongest Bragg peak is over half a perfect crystal's. Glassy ones have 0.15 to 0.4 of it, and some lie between.", "The hybrid's gaps of these glasses can miss those of real films by about 2 eV either way. Silica's is 9.9 eV against a measured 8.9 (Afanas'ev and Stesmans, 2000), and MgO's barriers on GaN are 2.3 eV for holes and 0.1 for electrons, against a measured 1.2 and 2.8 (Supardan and colleagues, 2019)."], "against_photoemission": "This very pair wasn't compared. In the check's ZrO₂ on GaN, the insulator's conduction edge over the channel's valence edge is 0.32 eV below one group's measured value, and the barrier for holes is 0.75 eV above one group's measured value. This design may miss by another amount.", "quench_ps": 13.8, "partly_crystallised": false, "strongest_bragg_peak_of_the_cations": 0.313, "barriers_ev": {"electrons": 1.637, "holes": 1.004}, "r2scan_gap_at_one_k_point_ev": 2.412, "largest_force_left_ev_angstrom": 0.073, "structure_from_learned_potential": {"lattice_angstrom": [[9.567, 5.524, 0.0], [-9.567, 5.524, 0.0], [0.0, 0.0, 47.358]], "sites_fractional": [["Ga", 0.9987, 0.5006, 0.5924], ["Ga", 0.1648, 0.8378, 0.5946], ["Ga", 0.0003, 0.002, 0.5909], ["Ga", 0.1641, 0.3321, 0.5891], ["Ga", 0.333, 0.6674, 0.5855], ["Ga", 0.3299, 0.1705, 0.596], ["Ga", 0.5012, 0.5037, 0.5928], ["Ga", 0.6713, 0.8341, 0.5944], ["Ga", 0.4978, 0.0032, 0.5939], ["Ga", 0.6667, 0.3331, 0.5936], ["Ga", 0.8311, 0.6657, 0.5915], ["Ga", 0.8317, 0.1665, 0.5927], ["N", 0.1662, 0.6698, 0.5796], ["N", 0.3325, 0.0047, 0.5802], ["N", 0.168, 0.1678, 0.5777], ["N", 0.3344, 0.5014, 0.5776], ["N", 0.5024, 0.8356, 0.5805], ["N", 0.4993, 0.3346, 0.5807], ["N", 0.6646, 0.6681, 0.5785], ["N", 0.8309, 0.0006, 0.5788], ["N", 0.6657, 0.1668, 0.5791], ["N", 0.8326, 0.4986, 0.5785], ["N", 0.9975, 0.8324, 0.5786], ["N", 0.9966, 0.3337, 0.5782], ["Ga", 0.1646, 0.6674, 0.5373], ["Ga", 0.3332, 0.0013, 0.5388], ["Ga", 0.1676, 0.166, 0.5372], ["Ga", 0.3342, 0.4991, 0.5363], ["Ga", 0.503, 0.8361, 0.5377], ["Ga", 0.4996, 0.3326, 0.5387], ["Ga", 0.6665, 0.6671, 0.5377], ["Ga", 0.833, 0.0002, 0.5378], ["Ga", 0.6669, 0.1672, 0.5381], ["Ga", 0.8325, 0.4992, 0.5377], ["Ga", 0.9997, 0.833, 0.5377], ["Ga", 0.9985, 0.333, 0.5373], ["N", 0.0, 0.5, 0.5241], ["N", 0.1667, 0.8333, 0.5241], ["N", 0.0, 0.0, 0.5241], ["N", 0.1667, 0.3333, 0.5241], ["N", 0.3333, 0.6667, 0.5241], ["N", 0.3333, 0.1667, 0.5241], ["N", 0.5, 0.5, 0.5241], ["N", 0.6667, 0.8333, 0.5241], ["N", 0.5, 0.0, 0.5241], ["N", 0.6667, 0.3333, 0.5241], ["N", 0.8333, 0.6667, 0.5241], ["N", 0.8333, 0.1667, 0.5241], ["Ga", 0.0, 0.5, 0.4828], ["Ga", 0.1667, 0.8333, 0.4828], ["Ga", 0.0, 0.0, 0.4828], ["Ga", 0.1667, 0.3333, 0.4828], ["Ga", 0.3333, 0.6667, 0.4828], ["Ga", 0.3333, 0.1667, 0.4828], ["Ga", 0.5, 0.5, 0.4828], ["Ga", 0.6667, 0.8333, 0.4828], ["Ga", 0.5, 0.0, 0.4828], ["Ga", 0.6667, 0.3333, 0.4828], ["Ga", 0.8333, 0.6667, 0.4828], ["Ga", 0.8333, 0.1667, 0.4828], ["N", 0.1667, 0.6667, 0.4693], ["N", 0.3333, 1.0, 0.4693], ["N", 0.1667, 0.1667, 0.4693], ["N", 0.3333, 0.5, 0.4693], ["N", 0.5, 0.8333, 0.4693], ["N", 0.5, 0.3333, 0.4693], ["N", 0.6667, 0.6667, 0.4693], ["N", 0.8333, 1.0, 0.4693], ["N", 0.6667, 0.1667, 0.4693], ["N", 0.8333, 0.5, 0.4693], ["N", 0.0, 0.8333, 0.4693], ["N", 1.0, 0.3333, 0.4693], ["Ga", 0.1667, 0.6667, 0.4279], ["Ga", 0.3333, 1.0, 0.4279], ["Ga", 0.1667, 0.1667, 0.4279], ["Ga", 0.3333, 0.5, 0.4279], ["Ga", 0.5, 0.8333, 0.4279], ["Ga", 0.5, 0.3333, 0.4279], ["Ga", 0.6667, 0.6667, 0.4279], ["Ga", 0.8333, 1.0, 0.4279], ["Ga", 0.6667, 0.1667, 0.4279], ["Ga", 0.8333, 0.5, 0.4279], ["Ga", 0.0, 0.8333, 0.4279], ["Ga", 1.0, 0.3333, 0.4279], ["N", 0.0, 0.5, 0.4144], ["N", 0.1667, 0.8333, 0.4144], ["N", 0.0, 0.0, 0.4144], ["N", 0.1667, 0.3333, 0.4144], ["N", 0.3333, 0.6667, 0.4144], ["N", 0.3333, 0.1667, 0.4144], ["N", 0.5, 0.5, 0.4144], ["N", 0.6667, 0.8333, 0.4144], ["N", 0.5, 0.0, 0.4144], ["N", 0.6667, 0.3333, 0.4144], ["N", 0.8333, 0.6667, 0.4144], ["N", 0.8333, 0.1667, 0.4144], ["Ga", 0.0, 0.5, 0.3731], ["Ga", 0.1667, 0.8333, 0.3731], ["Ga", 0.0, 0.0, 0.3731], ["Ga", 0.1667, 0.3333, 0.3731], ["Ga", 0.3333, 0.6667, 0.3731], ["Ga", 0.3333, 0.1667, 0.3731], ["Ga", 0.5, 0.5, 0.3731], ["Ga", 0.6667, 0.8333, 0.3731], ["Ga", 0.5, 0.0, 0.3731], ["Ga", 0.6667, 0.3333, 0.3731], ["Ga", 0.8333, 0.6667, 0.3731], ["Ga", 0.8333, 0.1667, 0.3731], ["N", 0.1667, 0.6667, 0.3596], ["N", 0.3333, 1.0, 0.3596], ["N", 0.1667, 0.1667, 0.3596], ["N", 0.3333, 0.5, 0.3596], ["N", 0.5, 0.8333, 0.3596], ["N", 0.5, 0.3333, 0.3596], ["N", 0.6667, 0.6667, 0.3596], ["N", 0.8333, 1.0, 0.3596], ["N", 0.6667, 0.1667, 0.3596], ["N", 0.8333, 0.5, 0.3596], ["N", 0.0, 0.8333, 0.3596], ["N", 1.0, 0.3333, 0.3596], ["H", 0.3333, 1.0, 0.338], ["H", 0.1667, 0.1667, 0.338], ["H", 0.3333, 0.5, 0.338], ["H", 0.5, 0.8333, 0.338], ["H", 0.6667, 0.6667, 0.338], ["H", 0.6667, 0.1667, 0.338], ["H", 0.8333, 0.5, 0.338], ["H", 0.0, 0.8333, 0.338], ["H", 1.0, 0.3333, 0.338], ["Ga", 0.9976, 0.497, 0.0006], ["Ga", 0.1632, 0.8302, 0.9997], ["Ga", 0.0005, 0.0065, 0.9974], ["Ga", 0.1686, 0.338, 0.999], ["Ga", 0.3358, 0.6706, 0.001], ["Ga", 0.3305, 0.1665, 0.9996], ["Ga", 0.4979, 0.501, 0.9995], ["Ga", 0.6687, 0.8339, 0.0004], ["Ga", 0.4986, 0.0013, 0.0003], ["Ga", 0.6685, 0.335, 0.0002], ["Ga", 0.8341, 0.6676, 0.0032], ["Ga", 0.8293, 0.1634, 0.0009], ["N", 0.1652, 0.6653, 0.0136], ["N", 0.3292, 0.9985, 0.0131], ["N", 0.1667, 0.1699, 0.0128], ["N", 0.3336, 0.5029, 0.0137], ["N", 0.5033, 0.8375, 0.0135], ["N", 0.4992, 0.3341, 0.0126], ["N", 0.6646, 0.6655, 0.0142], ["N", 0.8346, 0.9997, 0.0138], ["N", 0.6638, 0.1665, 0.014], ["N", 0.8326, 0.4991, 0.0147], ["N", 0.0019, 0.8399, 0.0127], ["N", 0.9994, 0.3309, 0.0132], ["Ga", 0.1664, 0.6665, 0.0548], ["Ga", 0.3327, 0.9999, 0.0546], ["Ga", 0.1664, 0.1669, 0.0542], ["Ga", 0.3333, 0.5, 0.0548], ["Ga", 0.5009, 0.8342, 0.0548], ["Ga", 0.5, 0.3336, 0.0543], ["Ga", 0.6657, 0.6663, 0.0551], ["Ga", 0.8341, 0.9999, 0.0547], ["Ga", 0.6663, 0.1666, 0.055], ["Ga", 0.8331, 0.4992, 0.0554], ["Ga", 0.0012, 0.8356, 0.0545], ["Ga", 0.0004, 0.3329, 0.0546], ["N", 0.0, 0.5, 0.0684], ["N", 0.1667, 0.8333, 0.0684], ["N", 0.0, 0.0, 0.0684], ["N", 0.1667, 0.3333, 0.0684], ["N", 0.3333, 0.6667, 0.0684], ["N", 0.3333, 0.1667, 0.0684], ["N", 0.5, 0.5, 0.0684], ["N", 0.6667, 0.8333, 0.0684], ["N", 0.5, 0.0, 0.0684], ["N", 0.6667, 0.3333, 0.0684], ["N", 0.8333, 0.6667, 0.0684], ["N", 0.8333, 0.1667, 0.0684], ["Ga", 0.0, 0.5, 0.1097], ["Ga", 0.1667, 0.8333, 0.1097], ["Ga", 0.0, 0.0, 0.1097], ["Ga", 0.1667, 0.3333, 0.1097], ["Ga", 0.3333, 0.6667, 0.1097], ["Ga", 0.3333, 0.1667, 0.1097], ["Ga", 0.5, 0.5, 0.1097], ["Ga", 0.6667, 0.8333, 0.1097], ["Ga", 0.5, 0.0, 0.1097], ["Ga", 0.6667, 0.3333, 0.1097], ["Ga", 0.8333, 0.6667, 0.1097], ["Ga", 0.8333, 0.1667, 0.1097], ["N", 0.1667, 0.6667, 0.1232], ["N", 0.3333, 1.0, 0.1232], ["N", 0.1667, 0.1667, 0.1232], ["N", 0.3333, 0.5, 0.1232], ["N", 0.5, 0.8333, 0.1232], ["N", 0.5, 0.3333, 0.1232], ["N", 0.6667, 0.6667, 0.1232], ["N", 0.8333, 1.0, 0.1232], ["N", 0.6667, 0.1667, 0.1232], ["N", 0.8333, 0.5, 0.1232], ["N", 0.0, 0.8333, 0.1232], ["N", 1.0, 0.3333, 0.1232], ["Ga", 0.1667, 0.6667, 0.1645], ["Ga", 0.3333, 1.0, 0.1645], ["Ga", 0.1667, 0.1667, 0.1645], ["Ga", 0.3333, 0.5, 0.1645], ["Ga", 0.5, 0.8333, 0.1645], ["Ga", 0.5, 0.3333, 0.1645], ["Ga", 0.6667, 0.6667, 0.1645], ["Ga", 0.8333, 1.0, 0.1645], ["Ga", 0.6667, 0.1667, 0.1645], ["Ga", 0.8333, 0.5, 0.1645], ["Ga", 0.0, 0.8333, 0.1645], ["Ga", 1.0, 0.3333, 0.1645], ["N", 0.0, 0.5, 0.178], ["N", 0.1667, 0.8333, 0.178], ["N", 0.0, 0.0, 0.178], ["N", 0.1667, 0.3333, 0.178], ["N", 0.3333, 0.6667, 0.178], ["N", 0.3333, 0.1667, 0.178], ["N", 0.5, 0.5, 0.178], ["N", 0.6667, 0.8333, 0.178], ["N", 0.5, 0.0, 0.178], ["N", 0.6667, 0.3333, 0.178], ["N", 0.8333, 0.6667, 0.178], ["N", 0.8333, 0.1667, 0.178], ["Ga", 0.0, 0.5, 0.2194], ["Ga", 0.1667, 0.8333, 0.2194], ["Ga", 0.0, 0.0, 0.2194], ["Ga", 0.1667, 0.3333, 0.2194], ["Ga", 0.3333, 0.6667, 0.2194], ["Ga", 0.3333, 0.1667, 0.2194], ["Ga", 0.5, 0.5, 0.2194], ["Ga", 0.6667, 0.8333, 0.2194], ["Ga", 0.5, 0.0, 0.2194], ["Ga", 0.6667, 0.3333, 0.2194], ["Ga", 0.8333, 0.6667, 0.2194], ["Ga", 0.8333, 0.1667, 0.2194], ["N", 0.1667, 0.6667, 0.2329], ["N", 0.3333, 1.0, 0.2329], ["N", 0.1667, 0.1667, 0.2329], ["N", 0.3333, 0.5, 0.2329], ["N", 0.5, 0.8333, 0.2329], ["N", 0.5, 0.3333, 0.2329], ["N", 0.6667, 0.6667, 0.2329], ["N", 0.8333, 1.0, 0.2329], ["N", 0.6667, 0.1667, 0.2329], ["N", 0.8333, 0.5, 0.2329], ["N", 0.0, 0.8333, 0.2329], ["N", 1.0, 0.3333, 0.2329], ["H", 0.3333, 1.0, 0.2544], ["H", 0.1667, 0.1667, 0.2544], ["H", 0.3333, 0.5, 0.2544], ["H", 0.5, 0.8333, 0.2544], ["H", 0.6667, 0.6667, 0.2544], ["H", 0.6667, 0.1667, 0.2544], ["H", 0.8333, 0.5, 0.2544], ["H", 0.0, 0.8333, 0.2544], ["H", 1.0, 0.3333, 0.2544], ["O", 0.7031, 0.8307, 0.6332], ["O", 0.7411, 0.0447, 0.8], ["O", 0.1953, 0.4306, 0.6804], ["Sc", 0.1514, 0.9895, 0.6551], ["O", 0.8731, 0.6051, 0.8562], ["O", 0.5019, 0.5258, 0.9603], ["Zr", 0.6506, 0.1509, 0.6579], ["Sc", 0.9663, 0.63, 0.9384], ["O", 0.0042, 0.1813, 0.6768], ["Zr", 0.8627, 0.997, 0.6575], ["Zr", 0.7929, 0.9285, 0.8245], ["O", 0.8371, 0.6608, 0.9644], ["Sc", 0.1803, 0.1988, 0.937], ["Sc", 0.846, 0.7473, 0.7087], ["O", 0.9426, 0.2031, 0.9136], ["O", 0.6055, 0.5541, 0.7492], ["O", 0.3002, 0.5395, 0.8017], ["Sc", 0.8244, 0.0082, 0.9365], ["Zr", 0.6905, 0.5904, 0.8327], ["Zr", 0.5786, 0.0281, 0.7825], ["O", 0.515, 0.0174, 0.6319], ["O", 0.802, 0.8357, 0.9119], ["O", 0.0084, 0.0223, 0.629], ["Sc", 0.4393, 0.7166, 0.8277], ["O", 0.6813, 0.2223, 0.8543], ["Sc", 0.6333, 0.7958, 0.8864], ["O", 0.3529, 0.6934, 0.962], ["O", 0.7621, 0.7701, 0.8577], ["O", 0.7964, 0.6258, 0.629], ["O", 0.8037, 0.1443, 0.9624], ["O", 0.2816, 0.0416, 0.6869], ["Zr", 0.045, 0.2185, 0.8773], ["O", 0.2922, 0.4849, 0.7379], ["Sc", 0.3367, 0.3943, 0.8236], ["O", 0.1816, 0.6831, 0.7536], ["O", 0.2146, 0.2129, 0.7182], ["O", 0.9453, 0.4802, 0.9093], ["O", 0.5003, 0.7566, 0.7362], ["O", 0.8048, 0.8616, 0.7392], ["O", 0.1567, 0.851, 0.6321], ["O", 0.4867, 0.5187, 0.6319], ["O", 0.5239, 0.6094, 0.9083], ["O", 0.0098, 0.0474, 0.9584], ["O", 0.9729, 0.4801, 0.9622], ["Zr", 0.5033, 0.18, 0.9384], ["Zr", 0.3155, 0.8252, 0.9373], ["Sc", 0.1191, 0.6124, 0.8839], ["O", 0.6264, 0.0545, 0.7418], ["O", 0.4539, 0.2407, 0.747], ["O", 0.8943, 0.0646, 0.8572], ["Zr", 0.3983, 0.2133, 0.7064], ["O", 0.9888, 0.4137, 0.8621], ["Sc", 0.8516, 0.3079, 0.9369], ["O", 0.1176, 0.092, 0.8955], ["O", 0.438, 0.8278, 0.7925], ["O", 0.6138, 0.4194, 0.8612], ["O", 0.2762, 0.6622, 0.9109], ["O", 0.5588, 0.1884, 0.797], ["O", 0.4663, 0.9993, 0.961], ["O", 0.6488, 0.7346, 0.6939], ["Sc", 0.7973, 0.4137, 0.877], ["Zr", 0.6855, 0.9228, 0.7208], ["O", 0.9439, 0.8951, 0.6789], ["O", 0.3054, 0.1909, 0.6345], ["Zr", 0.1, 0.474, 0.8259], ["O", 0.086, 0.7643, 0.9019], ["O", 0.4154, 0.2495, 0.9079], ["O", 0.199, 0.3617, 0.9599], ["O", 0.5047, 0.3896, 0.8084], ["Sc", 0.7928, 0.7368, 0.7725], ["O", 0.6414, 0.9548, 0.9082], ["Zr", 0.5995, 0.3882, 0.7694], ["O", 0.8851, 0.1527, 0.7261], ["Zr", 0.5187, 0.2367, 0.8359], ["O", 0.1712, 0.359, 0.627], ["O", 0.341, 0.2479, 0.8532], ["O", 0.1515, 0.7952, 0.9599], ["Zr", 0.784, 0.2584, 0.7196], ["O", 0.2349, 0.6509, 0.8465], ["O", 0.8514, 0.3358, 0.6774], ["Sc", 0.4878, 0.5669, 0.7187], ["O", 0.7876, 0.5928, 0.912], ["O", 0.6986, 0.8322, 0.9618], ["O", 0.9067, 0.884, 0.8013], ["O", 0.6796, 0.3232, 0.6329], ["O", 0.9954, 0.4847, 0.7941], ["Zr", 0.5771, 0.0506, 0.8801], ["O", 0.9904, 0.4229, 0.7274], ["Sc", 0.3244, 0.3675, 0.6532], ["Zr", 0.0258, 0.35, 0.6543], ["O", 0.1392, 0.3167, 0.8371], ["O", 0.3989, 0.9987, 0.9086], ["O", 0.6312, 0.725, 0.8093], ["O", 0.6726, 0.2296, 0.909], ["O", 0.2518, 0.3743, 0.9037], ["Sc", 0.9016, 0.7501, 0.8857], ["O", 0.7053, 0.019, 0.682], ["O", 0.4605, 0.5503, 0.8497], ["O", 0.7655, 0.5654, 0.7961], ["O", 0.7584, 0.3721, 0.7513], ["O", 0.5907, 0.2048, 0.6946], ["Zr", 0.1046, 0.2997, 0.7157], ["O", 0.8395, 0.1662, 0.6326], ["O", 0.7742, 0.5836, 0.6828], ["O", 0.9957, 0.4965, 0.6316], ["O", 0.6678, 0.3175, 0.9609], ["O", 0.3295, 0.1701, 0.9598], ["O", 0.4115, 0.0492, 0.8555], ["Sc", 0.2899, 0.0865, 0.8835], ["Zr", 0.3314, 0.6518, 0.7622], ["Sc", 0.6623, 0.6476, 0.6551], ["O", 0.91, 0.6868, 0.7446], ["Sc", 0.8314, 0.4945, 0.6534], ["O", 0.4512, 0.4107, 0.6885], ["Zr", 0.6868, 0.6631, 0.9403], ["Sc", 0.3357, 0.5336, 0.9356], ["O", 0.5692, 0.881, 0.8543], ["Zr", 0.9731, 0.549, 0.7561], ["Sc", 0.4377, 0.4198, 0.8849]]}, "structure_after_r2scan": {"lattice_angstrom": [[9.567, 5.524, 0.0], [-9.567, 5.524, 0.0], [0.0, 0.0, 47.358]], "sites_fractional": [["Ga", 0.9991, 0.4997, 0.5925], ["Ga", 0.165, 0.8364, 0.5945], ["Ga", 0.0009, 0.001, 0.5909], ["Ga", 0.1644, 0.3313, 0.5893], ["Ga", 0.3334, 0.6666, 0.5859], ["Ga", 0.3298, 0.1691, 0.5959], ["Ga", 0.5013, 0.5025, 0.593], ["Ga", 0.6717, 0.8328, 0.5943], ["Ga", 0.4981, 0.0018, 0.5938], ["Ga", 0.6668, 0.3315, 0.5936], ["Ga", 0.8316, 0.6642, 0.5916], ["Ga", 0.8321, 0.1653, 0.5927], ["N", 0.1664, 0.6686, 0.5795], ["N", 0.3328, 0.0036, 0.5802], ["N", 0.1682, 0.1672, 0.5778], ["N", 0.3347, 0.5006, 0.5778], ["N", 0.503, 0.8345, 0.5804], ["N", 0.4995, 0.3336, 0.5807], ["N", 0.665, 0.6668, 0.5786], ["N", 0.8316, 0.9997, 0.5788], ["N", 0.6663, 0.1658, 0.5791], ["N", 0.8329, 0.4972, 0.5786], ["N", 0.9976, 0.8315, 0.5786], ["N", 0.9971, 0.3328, 0.5784], ["Ga", 0.1647, 0.6673, 0.5374], ["Ga", 0.3332, 0.0013, 0.5388], ["Ga", 0.1676, 0.166, 0.5373], ["Ga", 0.3342, 0.499, 0.5366], ["Ga", 0.503, 0.836, 0.5378], ["Ga", 0.4996, 0.3325, 0.5388], ["Ga", 0.6665, 0.6669, 0.5378], ["Ga", 0.8331, 0.0002, 0.5379], ["Ga", 0.667, 0.1671, 0.5381], ["Ga", 0.8326, 0.4991, 0.5378], ["Ga", 0.9996, 0.8329, 0.5378], ["Ga", 0.9985, 0.3329, 0.5375], ["N", 0.0, 0.5, 0.5241], ["N", 0.1667, 0.8333, 0.5241], ["N", 0.0, 0.0, 0.5241], ["N", 0.1667, 0.3333, 0.5241], ["N", 0.3333, 0.6667, 0.5241], ["N", 0.3333, 0.1667, 0.5241], ["N", 0.5, 0.5, 0.5241], ["N", 0.6667, 0.8333, 0.5241], ["N", 0.5, 0.0, 0.5241], ["N", 0.6667, 0.3333, 0.5241], ["N", 0.8333, 0.6667, 0.5241], ["N", 0.8333, 0.1667, 0.5241], ["Ga", 0.0, 0.5, 0.4828], ["Ga", 0.1667, 0.8333, 0.4828], ["Ga", 0.0, 0.0, 0.4828], ["Ga", 0.1667, 0.3333, 0.4828], ["Ga", 0.3333, 0.6667, 0.4828], ["Ga", 0.3333, 0.1667, 0.4828], ["Ga", 0.5, 0.5, 0.4828], ["Ga", 0.6667, 0.8333, 0.4828], ["Ga", 0.5, 0.0, 0.4828], ["Ga", 0.6667, 0.3333, 0.4828], ["Ga", 0.8333, 0.6667, 0.4828], ["Ga", 0.8333, 0.1667, 0.4828], ["N", 0.1667, 0.6667, 0.4693], ["N", 0.3333, 1.0, 0.4693], ["N", 0.1667, 0.1667, 0.4693], ["N", 0.3333, 0.5, 0.4693], ["N", 0.5, 0.8333, 0.4693], ["N", 0.5, 0.3333, 0.4693], ["N", 0.6667, 0.6667, 0.4693], ["N", 0.8333, 1.0, 0.4693], ["N", 0.6667, 0.1667, 0.4693], ["N", 0.8333, 0.5, 0.4693], ["N", 0.0, 0.8333, 0.4693], ["N", 1.0, 0.3333, 0.4693], ["Ga", 0.1667, 0.6667, 0.4279], ["Ga", 0.3333, 1.0, 0.4279], ["Ga", 0.1667, 0.1667, 0.4279], ["Ga", 0.3333, 0.5, 0.4279], ["Ga", 0.5, 0.8333, 0.4279], ["Ga", 0.5, 0.3333, 0.4279], ["Ga", 0.6667, 0.6667, 0.4279], ["Ga", 0.8333, 1.0, 0.4279], ["Ga", 0.6667, 0.1667, 0.4279], ["Ga", 0.8333, 0.5, 0.4279], ["Ga", 0.0, 0.8333, 0.4279], ["Ga", 1.0, 0.3333, 0.4279], ["N", 0.0, 0.5, 0.4144], ["N", 0.1667, 0.8333, 0.4144], ["N", 0.0, 0.0, 0.4144], ["N", 0.1667, 0.3333, 0.4144], ["N", 0.3333, 0.6667, 0.4144], ["N", 0.3333, 0.1667, 0.4144], ["N", 0.5, 0.5, 0.4144], ["N", 0.6667, 0.8333, 0.4144], ["N", 0.5, 0.0, 0.4144], ["N", 0.6667, 0.3333, 0.4144], ["N", 0.8333, 0.6667, 0.4144], ["N", 0.8333, 0.1667, 0.4144], ["Ga", 0.0, 0.5, 0.3731], ["Ga", 0.1667, 0.8333, 0.3731], ["Ga", 0.0, 0.0, 0.3731], ["Ga", 0.1667, 0.3333, 0.3731], ["Ga", 0.3333, 0.6667, 0.3731], ["Ga", 0.3333, 0.1667, 0.3731], ["Ga", 0.5, 0.5, 0.3731], ["Ga", 0.6667, 0.8333, 0.3731], ["Ga", 0.5, 0.0, 0.3731], ["Ga", 0.6667, 0.3333, 0.3731], ["Ga", 0.8333, 0.6667, 0.3731], ["Ga", 0.8333, 0.1667, 0.3731], ["N", 0.1667, 0.6667, 0.3596], ["N", 0.3333, 1.0, 0.3596], ["N", 0.1667, 0.1667, 0.3596], ["N", 0.3333, 0.5, 0.3596], ["N", 0.5, 0.8333, 0.3596], ["N", 0.5, 0.3333, 0.3596], ["N", 0.6667, 0.6667, 0.3596], ["N", 0.8333, 1.0, 0.3596], ["N", 0.6667, 0.1667, 0.3596], ["N", 0.8333, 0.5, 0.3596], ["N", 0.0, 0.8333, 0.3596], ["N", 1.0, 0.3333, 0.3596], ["H", 0.3333, 1.0, 0.338], ["H", 0.1667, 0.1667, 0.338], ["H", 0.3333, 0.5, 0.338], ["H", 0.5, 0.8333, 0.338], ["H", 0.6667, 0.6667, 0.338], ["H", 0.6667, 0.1667, 0.338], ["H", 0.8333, 0.5, 0.338], ["H", 0.0, 0.8333, 0.338], ["H", 1.0, 0.3333, 0.338], ["Ga", 0.998, 0.4961, 0.0002], ["Ga", 0.1647, 0.8293, 0.9992], ["Ga", 0.0014, 0.0055, 0.9974], ["Ga", 0.1698, 0.3365, 0.9991], ["Ga", 0.3368, 0.6689, 0.0011], ["Ga", 0.3323, 0.1654, 1.0], ["Ga", 0.4988, 0.5001, 0.9997], ["Ga", 0.6699, 0.8329, 0.0002], ["Ga", 0.5001, 0.0004, 0.0004], ["Ga", 0.669, 0.3342, 0.0001], ["Ga", 0.8352, 0.6667, 0.0028], ["Ga", 0.8305, 0.1631, 0.0005], ["N", 0.1661, 0.6644, 0.0134], ["N", 0.3303, 0.997, 0.0132], ["N", 0.1677, 0.1686, 0.0129], ["N", 0.3345, 0.5017, 0.0138], ["N", 0.5044, 0.8362, 0.0135], ["N", 0.5002, 0.3335, 0.0129], ["N", 0.6662, 0.665, 0.0142], ["N", 0.8355, 0.9994, 0.0136], ["N", 0.6653, 0.1661, 0.014], ["N", 0.8336, 0.4985, 0.0146], ["N", 0.0034, 0.8389, 0.0125], ["N", 0.0005, 0.3305, 0.013], ["Ga", 0.1663, 0.6664, 0.0547], ["Ga", 0.3327, 0.9995, 0.0545], ["Ga", 0.1664, 0.1668, 0.0542], ["Ga", 0.3333, 0.4998, 0.0548], ["Ga", 0.5011, 0.8342, 0.0548], ["Ga", 0.5002, 0.3336, 0.0544], ["Ga", 0.666, 0.6663, 0.055], ["Ga", 0.8342, 1.0, 0.0546], ["Ga", 0.6665, 0.1666, 0.0549], ["Ga", 0.8332, 0.4992, 0.0553], ["Ga", 0.0014, 0.8356, 0.0543], ["Ga", 0.0004, 0.3329, 0.0544], ["N", 0.0, 0.5, 0.0684], ["N", 0.1667, 0.8333, 0.0684], ["N", 0.0, 0.0, 0.0684], ["N", 0.1667, 0.3333, 0.0684], ["N", 0.3333, 0.6667, 0.0684], ["N", 0.3333, 0.1667, 0.0684], ["N", 0.5, 0.5, 0.0684], ["N", 0.6667, 0.8333, 0.0684], ["N", 0.5, 0.0, 0.0684], ["N", 0.6667, 0.3333, 0.0684], ["N", 0.8333, 0.6667, 0.0684], ["N", 0.8333, 0.1667, 0.0684], ["Ga", 0.0, 0.5, 0.1097], ["Ga", 0.1667, 0.8333, 0.1097], ["Ga", 0.0, 0.0, 0.1097], ["Ga", 0.1667, 0.3333, 0.1097], ["Ga", 0.3333, 0.6667, 0.1097], ["Ga", 0.3333, 0.1667, 0.1097], ["Ga", 0.5, 0.5, 0.1097], ["Ga", 0.6667, 0.8333, 0.1097], ["Ga", 0.5, 0.0, 0.1097], ["Ga", 0.6667, 0.3333, 0.1097], ["Ga", 0.8333, 0.6667, 0.1097], ["Ga", 0.8333, 0.1667, 0.1097], ["N", 0.1667, 0.6667, 0.1232], ["N", 0.3333, 1.0, 0.1232], ["N", 0.1667, 0.1667, 0.1232], ["N", 0.3333, 0.5, 0.1232], ["N", 0.5, 0.8333, 0.1232], ["N", 0.5, 0.3333, 0.1232], ["N", 0.6667, 0.6667, 0.1232], ["N", 0.8333, 1.0, 0.1232], ["N", 0.6667, 0.1667, 0.1232], ["N", 0.8333, 0.5, 0.1232], ["N", 0.0, 0.8333, 0.1232], ["N", 1.0, 0.3333, 0.1232], ["Ga", 0.1667, 0.6667, 0.1645], ["Ga", 0.3333, 1.0, 0.1645], ["Ga", 0.1667, 0.1667, 0.1645], ["Ga", 0.3333, 0.5, 0.1645], ["Ga", 0.5, 0.8333, 0.1645], ["Ga", 0.5, 0.3333, 0.1645], ["Ga", 0.6667, 0.6667, 0.1645], ["Ga", 0.8333, 1.0, 0.1645], ["Ga", 0.6667, 0.1667, 0.1645], ["Ga", 0.8333, 0.5, 0.1645], ["Ga", 0.0, 0.8333, 0.1645], ["Ga", 1.0, 0.3333, 0.1645], ["N", 0.0, 0.5, 0.178], ["N", 0.1667, 0.8333, 0.178], ["N", 0.0, 0.0, 0.178], ["N", 0.1667, 0.3333, 0.178], ["N", 0.3333, 0.6667, 0.178], ["N", 0.3333, 0.1667, 0.178], ["N", 0.5, 0.5, 0.178], ["N", 0.6667, 0.8333, 0.178], ["N", 0.5, 0.0, 0.178], ["N", 0.6667, 0.3333, 0.178], ["N", 0.8333, 0.6667, 0.178], ["N", 0.8333, 0.1667, 0.178], ["Ga", 0.0, 0.5, 0.2194], ["Ga", 0.1667, 0.8333, 0.2194], ["Ga", 0.0, 0.0, 0.2194], ["Ga", 0.1667, 0.3333, 0.2194], ["Ga", 0.3333, 0.6667, 0.2194], ["Ga", 0.3333, 0.1667, 0.2194], ["Ga", 0.5, 0.5, 0.2194], ["Ga", 0.6667, 0.8333, 0.2194], ["Ga", 0.5, 0.0, 0.2194], ["Ga", 0.6667, 0.3333, 0.2194], ["Ga", 0.8333, 0.6667, 0.2194], ["Ga", 0.8333, 0.1667, 0.2194], ["N", 0.1667, 0.6667, 0.2329], ["N", 0.3333, 1.0, 0.2329], ["N", 0.1667, 0.1667, 0.2329], ["N", 0.3333, 0.5, 0.2329], ["N", 0.5, 0.8333, 0.2329], ["N", 0.5, 0.3333, 0.2329], ["N", 0.6667, 0.6667, 0.2329], ["N", 0.8333, 1.0, 0.2329], ["N", 0.6667, 0.1667, 0.2329], ["N", 0.8333, 0.5, 0.2329], ["N", 0.0, 0.8333, 0.2329], ["N", 1.0, 0.3333, 0.2329], ["H", 0.3333, 1.0, 0.2544], ["H", 0.1667, 0.1667, 0.2544], ["H", 0.3333, 0.5, 0.2544], ["H", 0.5, 0.8333, 0.2544], ["H", 0.6667, 0.6667, 0.2544], ["H", 0.6667, 0.1667, 0.2544], ["H", 0.8333, 0.5, 0.2544], ["H", 0.0, 0.8333, 0.2544], ["H", 1.0, 0.3333, 0.2544], ["O", 0.7027, 0.8286, 0.633], ["O", 0.7311, 0.0316, 0.8], ["O", 0.1953, 0.4243, 0.6806], ["Sc", 0.1499, 0.9837, 0.6549], ["O", 0.8596, 0.604, 0.8555], ["O", 0.5024, 0.5218, 0.9606], ["Zr", 0.6505, 0.1463, 0.6578], ["Sc", 0.9674, 0.6289, 0.9377], ["O", 0.0047, 0.1773, 0.6766], ["Zr", 0.8627, 0.9952, 0.6572], ["Zr", 0.7885, 0.9203, 0.8246], ["O", 0.8389, 0.6598, 0.9642], ["Sc", 0.1857, 0.1905, 0.9377], ["Sc", 0.8432, 0.7412, 0.7087], ["O", 0.9391, 0.1961, 0.9122], ["O", 0.6013, 0.5434, 0.749], ["O", 0.2977, 0.5303, 0.8016], ["Sc", 0.8228, 0.0033, 0.9362], ["Zr", 0.6801, 0.5822, 0.8327], ["Zr", 0.5714, 0.0191, 0.782], ["O", 0.5148, 0.0128, 0.6318], ["O", 0.7973, 0.8299, 0.9118], ["O", 0.0092, 0.019, 0.629], ["Sc", 0.4365, 0.7102, 0.8272], ["O", 0.6796, 0.2192, 0.8544], ["Sc", 0.6257, 0.7877, 0.8866], ["O", 0.3551, 0.6871, 0.9622], ["O", 0.7509, 0.7634, 0.8579], ["O", 0.7977, 0.6229, 0.629], ["O", 0.8082, 0.1443, 0.9621], ["O", 0.2786, 0.0336, 0.6869], ["Zr", 0.0509, 0.2032, 0.8781], ["O", 0.2883, 0.4753, 0.7379], ["Sc", 0.3296, 0.3836, 0.8239], ["O", 0.1813, 0.6771, 0.7511], ["O", 0.212, 0.2033, 0.7187], ["O", 0.9466, 0.4784, 0.9088], ["O", 0.4975, 0.747, 0.7364], ["O", 0.7989, 0.8517, 0.7393], ["O", 0.1555, 0.8457, 0.6319], ["O", 0.4877, 0.5153, 0.6321], ["O", 0.5197, 0.6006, 0.9085], ["O", 0.0105, 0.0425, 0.9584], ["O", 0.9731, 0.4788, 0.9619], ["Zr", 0.5063, 0.1752, 0.9383], ["Zr", 0.3223, 0.8211, 0.9376], ["Sc", 0.1192, 0.6136, 0.8831], ["O", 0.625, 0.0466, 0.7415], ["O", 0.453, 0.2297, 0.7471], ["O", 0.901, 0.0539, 0.8565], ["Zr", 0.3954, 0.2039, 0.7067], ["O", 0.9784, 0.4322, 0.8592], ["Sc", 0.8557, 0.3058, 0.9358], ["O", 0.1167, 0.0775, 0.897], ["O", 0.4309, 0.819, 0.7922], ["O", 0.6062, 0.4105, 0.8617], ["O", 0.2736, 0.6569, 0.9111], ["O", 0.558, 0.1817, 0.7974], ["O", 0.4707, 0.9959, 0.9613], ["O", 0.6458, 0.7264, 0.694], ["Sc", 0.7953, 0.4154, 0.8766], ["Zr", 0.6811, 0.9133, 0.7205], ["O", 0.9386, 0.8887, 0.6785], ["O", 0.3044, 0.1865, 0.6344], ["Zr", 0.0986, 0.4735, 0.8256], ["O", 0.081, 0.7621, 0.9001], ["O", 0.4126, 0.2397, 0.9082], ["O", 0.2005, 0.3548, 0.9602], ["O", 0.498, 0.3795, 0.8086], ["Sc", 0.7912, 0.7287, 0.7725], ["O", 0.6386, 0.949, 0.9086], ["Zr", 0.5974, 0.3791, 0.7696], ["O", 0.8838, 0.1443, 0.7262], ["Zr", 0.5152, 0.2296, 0.836], ["O", 0.1717, 0.3566, 0.6272], ["O", 0.333, 0.2367, 0.8538], ["O", 0.1562, 0.7936, 0.9594], ["Zr", 0.7809, 0.2493, 0.7196], ["O", 0.2375, 0.649, 0.8462], ["O", 0.8493, 0.3303, 0.677], ["Sc", 0.4841, 0.557, 0.7187], ["O", 0.7865, 0.5887, 0.9118], ["O", 0.6982, 0.8285, 0.9618], ["O", 0.9018, 0.8747, 0.8015], ["O", 0.6787, 0.3188, 0.6327], ["O", 0.9995, 0.4812, 0.7923], ["Zr", 0.5778, 0.0464, 0.8797], ["O", 0.9883, 0.4131, 0.7267], ["Sc", 0.3247, 0.3627, 0.6534], ["Zr", 0.0274, 0.3486, 0.6547], ["O", 0.1368, 0.3191, 0.84], ["O", 0.4, 0.9921, 0.9087], ["O", 0.6249, 0.7179, 0.8092], ["O", 0.6734, 0.2242, 0.9093], ["O", 0.2496, 0.3624, 0.9044], ["Sc", 0.8963, 0.7493, 0.8851], ["O", 0.7043, 0.0135, 0.6818], ["O", 0.4558, 0.5403, 0.8496], ["O", 0.757, 0.5566, 0.7962], ["O", 0.7576, 0.3659, 0.7508], ["O", 0.5892, 0.1974, 0.6944], ["Zr", 0.1021, 0.2903, 0.7158], ["O", 0.84, 0.1631, 0.6325], ["O", 0.7726, 0.5783, 0.6826], ["O", 0.9955, 0.4929, 0.6316], ["O", 0.6658, 0.3154, 0.9611], ["O", 0.3324, 0.1646, 0.9605], ["O", 0.4114, 0.0419, 0.8555], ["Sc", 0.2885, 0.0739, 0.8839], ["Zr", 0.3273, 0.6429, 0.7618], ["Sc", 0.6645, 0.6468, 0.6547], ["O", 0.9075, 0.6801, 0.7443], ["Sc", 0.83, 0.4893, 0.6533], ["O", 0.4466, 0.3998, 0.689], ["Zr", 0.686, 0.658, 0.9401], ["Sc", 0.3336, 0.5259, 0.9355], ["O", 0.5665, 0.8756, 0.8544], ["Zr", 0.9744, 0.5432, 0.7545], ["Sc", 0.4348, 0.4106, 0.8848]]}, "definitions": "The barrier for holes is the channel's valence edge less the insulator's, and that for electrons is the insulator's conduction edge less the channel's. By our own rule, the glass's valence edge passes over one filled level for every 20 anions, which in oxides usually puts it 0.2 to 0.7 eV under the highest, and with nitrogen can put it further. Its conduction edge passes over up to as many empty levels that are spread over fewer than ten atoms.", "run_times": ["r²SCAN and HSE06 on the channel's crystal (4 atoms): 11 s on 16 vCPUs (Intel Xeon).", "melt, quench and vibrations of the glass with PET-MAD, 6 runs (99 atoms): 992 to 1,340 s each on 4 vCPUs (Intel Xeon).", "r²SCAN relaxation of the glass in the DFT code, 6 runs (99 atoms): 78 to 622 s each on 16 vCPUs (AMD EPYC, Intel Xeon).", "levels of the glass in the DFT code, once with HSE06 and twice with dielectric-dependent PBE0, 6 runs (99 atoms): 232 to 508 s each on 16 vCPUs (AMD EPYC, Intel Xeon).", "melt and quench of the insulator on the channel with PET-MAD, 10 runs (287 atoms): 849 to 1,214 s each on 16 vCPUs (AMD EPYC, Intel Xeon).", "r²SCAN relaxation of the stack in the DFT code, 10 runs (377 atoms): 338 to 1,812 s each on 16 vCPUs (AMD EPYC, Intel Xeon)."]}